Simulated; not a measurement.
{"formula": "KLiCuBr3", "space_group": "C2/m", "property": "refractive index and optical absorption", "method": {"name": "r²SCAN+rVV10 by independent particles, moved to HSE06's gap, without excitons, local fields, phonons or spin–orbit coupling", "program": "dft", "known_error": "In our tests on 54 crystals with direct gaps over 1.2 eV, it missed the refractive index measured below the gap by 3% on average, while Abbe numbers were about a quarter too high, and absorption near the edge was often only half the measured."}, "notes": ["The onsets share the error of HSE06's gap. In our tests on 80 compounds of Cu or Ag, HSE06 missed the measured gap by 0.35 eV on average, and was usually too narrow.", "The remaining notes are on the crystal's structure and ground state.", "r²SCAN binds monovalent Cu in halides too weakly against divalent Cu and the metal, by 0.3 to 0.5 eV for each Cu atom in our tests against measurement. So it makes the real CuCl, CuBr and CuI unstable, and halides with less Cu too stable.", "r²SCAN+rVV10 puts Cu's and Ag's filled d levels too high, so such a compound's gap is typically 1 to 2 eV too narrow, and can close."], "structure": {"cell": {"a": 10.835, "b": 8.286, "c": 8.05, "beta": 109}, "sites": [["K", "4i", 0.1853, 0, 0.6289], ["Li", "4i", 0.4256, 0, 0.2313], ["Cu", "4g", 0, 0.154, 0], ["Br", "4i", 0.2079, 0, 0.0277], ["Br", "8j", 0.0579, 0.258, 0.298]], "relaxed_in": "r²SCAN+rVV10", "starting_structure": "a calculated one from the Alexandria database"}, "values": {"refractive_index_at_long_wavelengths": 1.73, "electronic_permittivity": 3.0, "refractive_index_at_589_nm": 1.77, "refractive_index_at_589_nm_by_polarisation": {"along b": 1.75, "at 11° from a": 1.77, "at 30° from c": 1.79}, "birefringence_at_long_wavelengths": 0.038, "birefringence_at_589_nm": 0.04, "abbe_number": 29, "onset_of_direct_absorption_at_1_per_μm_eV": 4.07, "onset_above_band_gap_eV": 0.58, "onset_of_direct_absorption_at_10_per_μm_eV": 4.92, "direct_absorption_at_589_nm_per_μm": 0, "efficiency_of_an_ideal_solar_cell_0.5_μm_thick_by_direct_absorption_percent": 0.4}, "ground_state": {"method": "r²SCAN+rVV10", "program": "dft", "energy_above_hull_meV_per_atom": 96, "magnetic_order": "none"}, "notes_on_the_results": {"notes": ["Every transition is moved up by 1.28 eV, which makes the least direct gap 3.55 eV, as in HSE06. The band gap in HSE06 is 3.49 eV, and without phonons nothing is absorbed between the two.", "The transition across r²SCAN+rVV10's least direct gap, at Γ, is weak: its Kane energy 2|p|²/m is 0.27 eV, as a mean over polarisations. The first transition at that point whose mean Kane energy is 1 eV or more lies 2.79 eV higher.", "Direct absorption that is under 1 per μm, but can still matter in a thick piece, begins at the least direct gap of 3.55 eV.", "Some polarisation reaches 1 per μm at 3.60 eV, and at 4.30 eV all of them do, a spread of 0.70 eV. The first polarisation lies along b and the last at 38° from c, 90° apart.", "Up to 11 eV, the mean ε₂, smoothed by 0.1 eV, has peaks of 1.4 at 5.4 eV and 4.3 at 9.7 eV."]}, "run_times": {"this_property": ["HSE06 single point with band energies (12 atoms, 30 k-points, bands at 6 k-points): 22 s on 16 vCPUs (Intel Xeon).", "r²SCAN+rVV10 single point with independent-particle optics (12 atoms, 48 k-points, 113 bands, k·p interpolation between the k-points): 70 s on 4 vCPUs (Intel Xeon).", "r²SCAN+rVV10 single point with independent-particle optics (12 atoms, 48 k-points, 1 k-point for the optics, 23 empty bands): 36 s on 4 vCPUs (Intel Xeon).", "Together these used 13 vCPU-minutes."]}}